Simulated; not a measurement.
{"formula": "InSe", "space_group": "I4/mmm", "property": "plasma frequency and Fermi velocity", "method": {"name": "r²SCAN", "program": "The DFT code and BoltzTraP2 26.3.1", "known_error": "In our tests on 28 metals, its plasma frequencies missed the measured ones by 13% in the median and were mostly too high, most of all in the magnets Fe and FeSn, at 1.7 and 2.6 times the measured."}, "notes": ["BoltzTraP2 interpolated the bands from 525 irreducible k-points. The sums over the Fermi surface are at 300 K, without spin–orbit coupling. The plasma frequency is Drude's, unscreened. All electrons are taken to have one mean free path λ, which isn't calculated. Correlations that make electrons heavier are left out."], "caution": "Some of these results are doubtful; see the notes after them.", "values": {"plasma_frequency_eV": 0.65, "rms_fermi_velocity_1e5_m_per_s": 3.21, "resistivity_times_mean_free_path_1e-16_ohm_m2": 400, "lowest_plasma_frequency_eV": 0.56, "highest_plasma_frequency_eV": 0.8, "resistivity_times_mean_free_path_along_best_axis_1e-16_ohm_m2": 286, "resistivity_times_mean_free_path_along_worst_axis_1e-16_ohm_m2": 498}, "structure": {"cell": {"a": 4.173, "c": 11.504}, "sites": [["In", "4e", 0, 0, 0.1228], ["Se", "4e", 0, 0, 0.3528]], "relaxed_in": "r²SCAN", "starting_structure": "a calculated one from the Materials Cloud three-dimensional crystals database, as copied in the data set Massive Atomic Diversity"}, "ground_state": {"method": "r²SCAN", "program": "dft", "energy_above_hull_meV_per_atom": 76, "magnetic_order": "none"}, "notes_on_the_results": {"notes": ["The plasma frequency is 0.56 eV in the ab plane and 0.80 along c, with a root mean square of 0.65.", "The resistivity times λ is 498 × 10⁻¹⁶ Ω m² in the ab plane and 286 along c, with a harmonic mean of 400.", "In this method it has few carriers, whose number rests on a slight overlap of the bands, so these figures are only rough.", "The remaining notes are on the crystal's structure and ground state.", "The crystal lies 76 meV per atom above another structure of this formula, one from the Materials Project in space group P6_3/mmc.", "The ground state's bands, in r²SCAN, touch or overlap only slightly, and that functional can close a real gap."]}, "run_times": {"this_property": ["r²SCAN single point with band energies, 5 runs (4 atoms, 512 k-points): from 8 s (bands at 87 k-points) to 20 s (bands at 525 k-points) on 4 vCPUs (AMD EPYC), summing to 63 s.", "BoltzTraP2, band interpolation and Boltzmann transport, 3 runs (4 atoms, 2 bands): from 4 s (87 irreducible k-points) to 6 s (525 irreducible k-points) on 4 vCPUs (AMD EPYC), summing to 15 s.", "Together these used 5.2 vCPU-minutes."]}}